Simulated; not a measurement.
{"formula": "Pb2MgReO6", "space_group": "Fm-3m", "property": "band gap", "method": {"name": "HSE06, without phonons or spin–orbit coupling", "program": "dft", "known_error": "In our tests HSE06 and r²SCAN disagreed on which magnets are half-metals, as on Co₂MnSi and Co₂FeSi, and we have no test of one spin's gap against measurement."}, "notes": ["HSE06 exaggerates a metal's splitting of the spins, and can make a half-metal of one that really has no such gap, or no moments.", "The calculation keeps the crystal's symmetry, so it could miss a gap that needs orbitals or charges to order, or atoms to pair.", "Spin–orbit coupling, which is left out, can open a gap in a partly filled 4d or 5d shell.", "An atomic sphere holds only a third to three quarters of a 4d or 5d ion's spin.", "The remaining notes are on the crystal's structure and ground state.", "Without a U, r²SCAN can turn an insulating oxide or halide with moments into a metal.", "The magnetic orders were compared without spin–orbit coupling, which is strong on Re, and can change which is lowest.", "r²SCAN can give a metal moments that are too large, or that the real one lacks, and can choose the wrong order."], "caution": "The crystal's structure or ground state is in some doubt; see the notes after the results.", "values": {"band_gap_eV": 0.0, "gap_of_one_spin_eV": 2.98, "sizes_of_the_largest_moments_within_atomic_spheres_μB": {"Re": 0.5}}, "structure": {"cell": {"a": 7.947}, "sites": [["Pb", "8c", 0.25, 0.25, 0.25], ["Mg", "4a", 0, 0, 0], ["Re", "4b", 0.5, 0.5, 0.5], ["O", "24e", 0.2596, 0, 0]], "relaxed_in": "r²SCAN", "starting_structure": "a calculated one from the Materials Cloud three-dimensional crystals database, as copied in the data set Massive Atomic Diversity"}, "ground_state": {"method": "r²SCAN", "program": "dft", "energy_above_hull_meV_per_atom": 18, "band_gap_eV": 0.0, "band_gap_with_spin_orbit_eV": 0.0, "magnetic_order": "ferromagnetic"}, "notes_on_the_results": {"notes": ["It is a half-metal in HSE06: the minority spin has a gap of 2.98 eV, with the Fermi level about 2.5 eV above the gap's lower edge.", "In r²SCAN it is a half-metal too.", "The remaining notes are on the crystal's structure and ground state.", "The Re ions lie on a symmetry axis and, by a rough count from the net moment, may have their d level partly filled. Uniform strains that split it led to no clearly lower state, but no run started from a Jahn–Teller distortion that alternates from ion to ion. So r²SCAN could have missed a gap that needs such a distortion, or an order of the orbitals or charges."]}, "run_times": {"this_property": ["HSE06 single point with band energies, 2 runs (10 atoms, 5×5×5 k-mesh, bands at 6 k-points, spin-polarised): 93 s to 2.2 min each on 16 vCPUs (AMD EPYC).", "PBEsol+U single point, 2 runs (10 atoms, 3×3×3 k-mesh, spin-polarised): 3 to 30 s each on 4 vCPUs (Intel Xeon).", "PBEsol+U search for the lowest filling of the orbitals (10 atoms, 3×3×3 k-mesh, spin-polarised, light settings): 21 s on 4 vCPUs (AMD EPYC 9R45).", "PBEsol+U single point, 2 runs (10 atoms, 3×3×3 k-mesh, spin-polarised): 4 to 5 s each on 4 vCPUs.", "Together these used 65 vCPU-minutes."]}}